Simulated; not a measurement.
{"formula": "ZrP2", "space_group": "P4/nmm", "property": "orbital make-up of the electronic states", "method": {"name": "r²SCAN, with Löwdin's projections of the states", "program": "our DFT code", "known_error": "In our tests on 61 crystals, our DFT code and VASP agreed within 0.05 eV on a centre and 1 point on a share nine times in ten, but another choice of orbitals often changes a share by 10 to 60% of itself, and typically moves a centre by 0.1 eV, or by 0.3 for an early metal's d and 0.7 for a metal's p."}, "notes": ["Our DFT code projects the states on free atoms' orbitals, made orthogonal by Löwdin's method, and our own script averages over energy, so counts and shares are approximate.", "A shell's centre is the mean energy of the middle 80% of its filled states, over all its element's atoms, and its marks are the means around their 10% and 90% points. Its count includes its share of the bonds, so a formally empty shell has one too.", "Energies are from the Fermi level, and states are counted down to −17 eV. A shell may have gaps between its marks, so its centre is a mean and needn't be a level. Weight in a distant band can pull a mark far out, and the centre too.", "Densities of states are of both spins, and are converged to about 5%, except beside narrow peaks and in dips. Those at the Fermi level are averaged over about 0.1 eV, so beside a steep edge they take in its tail.", "The rest of the states lies in shells that aren't named, such as most elements' outer s, or in no orbital, as between the atoms. Most metals' empty p shells aren't projected on, so their neighbours' counts and shares take in part of that weight."], "values": {"filled_shells": {"Zr 4d": {"electrons_per_atom": 3.1, "centre_eV": -3.36, "lower_mark_eV": -9.2, "upper_mark_eV": -1.1}, "P 3p": {"electrons_per_atom": 3.5, "centre_eV": -3.58, "lower_mark_eV": -7.7, "upper_mark_eV": -1.3}}, "states_at_the_fermi_level_per_eV_per_atom": 0.32, "mean_states_per_eV_per_atom_in_ranges_from_the_fermi_level": {"−1.5 to 0 eV": 0.31, "−0.3 to 0 eV": 0.31, "0 to 0.3 eV": 0.3, "0 to 1.5 eV": 0.26}, "shares_at_the_fermi_level_percent": {"P 3p": 59, "Zr 4d": 27, "the rest": 14}, "states_at_the_fermi_level_per_eV_per_atom_of_its_element": {"Zr 4d": 0.25, "P 3p": 0.28}}, "structure": {"origin_choice": 2, "cell": {"a": 3.567, "c": 7.968}, "sites": [["Zr", "2c", 0.25, 0.25, 0.2671], ["P", "2a", 0.75, 0.25, 0], ["P", "2c", 0.25, 0.25, 0.6163]], "relaxed_in": "r²SCAN", "starting_structure": "a calculated one from the Alexandria database"}, "ground_state": {"method": "r²SCAN", "program": "our DFT code", "energy_above_hull_meV_per_atom": 39, "magnetic_order": "none"}, "notes_on_the_results": {"notes": ["Within 1.5 eV of the Fermi level the density of states, per eV and atom and averaged over about 0.1 eV, is highest (0.65) at the lower end of that range. Within 1.5 eV of the Fermi level it is lowest (0.17) at +0.55 eV.", "The remaining notes are on the crystal's structure and ground state.", "The crystal lies 39 meV per atom above another structure of this formula, a measured one (COD 8104001) in space group Pnma."]}, "run_times": {"this_property": ["Our DFT code, r²SCAN single point with density of states (6 atoms, 500 k-points, 2,916-point k-mesh for the density of states): 18 s on 4 vCPUs (Intel Xeon)."]}}